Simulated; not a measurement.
{"formula": "Ta3Mn8Al", "space_group": "P3m1", "property": "plasma frequency and Fermi velocity", "method": {"name": "r²SCAN", "program": "The DFT code and BoltzTraP2 26.3.1", "known_error": "In our tests on 28 metals, its plasma frequencies missed the measured ones by 13% in the median and were mostly too high, most of all in the magnets Fe and FeSn, at 1.7 and 2.6 times the measured."}, "notes": ["BoltzTraP2 interpolated the bands from 1352 irreducible k-points. The sums over the Fermi surface are at 300 K, without spin–orbit coupling, averaged over magnetic domains. The plasma frequency is Drude's, unscreened. All electrons are taken to have one mean free path λ, which isn't calculated. Correlations that make electrons heavier are left out.", "These are the figures of the magnetic order that is given, and can change much with that order.", "The remaining notes are on the crystal's structure and ground state.", "r²SCAN can give a metal moments that are too large, or that the real one lacks, and can choose the wrong order."], "caution": "The crystal's structure or ground state is in some doubt; see the notes after the results.", "structure": {"cell": {"a": 4.894, "c": 7.92}, "sites": [["Ta", "1a", 0, 0, 0], ["Ta", "1a", 0, 0, 0.3695], ["Ta", "1b", "1/3", "2/3", 0.5085], ["Mn", "1c", "2/3", "1/3", 0.4262], ["Mn", "1c", "2/3", "1/3", 0.9301], ["Mn", "3d", 0.4944, 0.5056, 0.1796], ["Mn", "3d", 0.8374, 0.1626, 0.6822], ["Al", "1b", "1/3", "2/3", 0.8699]], "relaxed_in": "r²SCAN", "starting_structure": "a calculated one from the Materials Project"}, "values": {"plasma_frequency_eV": 1.2, "rms_fermi_velocity_1e5_m_per_s": 1.23, "resistivity_times_mean_free_path_1e-16_ohm_m2": 46.1, "lowest_plasma_frequency_eV": 1.14, "highest_plasma_frequency_eV": 1.32, "resistivity_times_mean_free_path_along_best_axis_1e-16_ohm_m2": 39.3, "resistivity_times_mean_free_path_along_worst_axis_1e-16_ohm_m2": 50.5}, "ground_state": {"method": "r²SCAN", "program": "dft", "energy_above_hull_meV_per_atom": 27, "magnetic_order": "antiferromagnetic"}, "notes_on_the_results": {"notes": ["The plasma frequency is 1.14 eV in the ab plane and 1.32 along c, with a root mean square of 1.20. On their own k-mesh, these sums have 0.50 states per eV and atom at the Fermi level.", "The resistivity times λ is 50.5 × 10⁻¹⁶ Ω m² in the ab plane and 39.3 along c, with a harmonic mean of 46.1.", "The remaining notes are on the crystal's structure and ground state.", "A non-collinear magnetic order, of which none was calculated, is likely to be lower.", "In its magnetic order, a distortion strains the crystal by up to 1.0% and shifts atoms by up to 0.07 Å, which is averaged out in the structure that is given."]}, "run_times": {"this_property": ["r²SCAN single point with band energies, 15 runs (24 atoms, 288 k-points, spin-polarised): from 82 s (bands at 72 k-points) to 3.4 min (bands at 270 k-points) on 16 vCPUs (AMD EPYC), summing to 41 min.", "BoltzTraP2, band interpolation and Boltzmann transport, 4 runs (24 atoms): from 4 s (20 bands, 72 irreducible k-points) to 15 s (22 bands, 1,352 irreducible k-points) on 4 vCPUs (AMD EPYC), summing to 29 s.", "Together these used 11 vCPU-hours."]}}